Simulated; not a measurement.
{"material": "amorphous SiO₂/largely crystalline HfO₂ with an oxide layer of 75% Ta and 25% Cs", "family": "dipole layers between amorphous silica and largely crystalline hafnia", "design": {"dopant": "Ta", "codopant": "Cs", "share": 25}, "added_cations_1e14_per_cm2": {"Cs": 1.81, "Ta": 5.44}, "method": "Learned potentials made this structure. NEP89 quenched the two films, and PET-MAD relaxed them, and then, with every mass set to 25 u, melted the middle of the stack at 5000 K, held it at 3200 K for 4.5 ps, cooled it to 1400 K in 9 ps and then to 100 K, and relaxed it. r²SCAN at 500 eV (PAW, Γ point, dipole correction) then relaxed it for up to 12 steps, towards 0.12 eV/Å. Atoms tagged 0 stayed where the potentials put them, and those tagged 2 moved as one body. The undoped stacks' and crystalline oxides' values were calculated beforehand in the DFT code, with the same PAW files. A threshold shift is the vacuum step of a blank, which is the same stack with a layer of HfO₂, less this stack's.", "check_against_measurements": "This method missed its check: for six elements, differences between mean shifts were 0.32 V off, where 0.25 was allowed and predicting no change gives 0.44. That supports a large change's direction, and not its size. The other quantities are unchecked. No measured shift was compared for Cs.", "limits": "There is no silicon channel, gate metal or fixed charge, and the layer was put at the interface by hand. The potentials have no explicit long-range electrostatics. PET-MAD's energies favour large dipoles more than r²SCAN's do, so it probably exaggerates differences between layers. The slab's free faces can set its gap. The melt's height is fixed by an assumed volume for each oxide, which the added thickness mostly repeats.", "note": "This is one small glass. Its step scatters from glass to glass by 0.6 to 1.2 V, depending on the layer, so only the mean of many is a prediction. A state's shares are as the DFT code divides it among the atoms, and another division would give other shares.", "zero_of_the_shifts": "The blank only adds HfO₂ to HfO₂, which should shift nothing, yet its vacuum step lies 0.26 ± 0.05 V from that of the stack with no layer, for an unknown cause. So the zero of these shifts is unsure by about that much, and those from the blank were mostly more negative than the measured ones.", "threshold_shift_of_all_cells_V": {"mean": -0.837, "standard_error": 0.093, "cells": 128, "mean_from_the_stack_with_no_layer": -0.572}, "r2SCAN": {"vacuum_step_hafnia_less_silica_eV": 0.02, "slab_gap_eV": 3.835, "highest_filled_state_shares": {"O": 0.95, "Si": 0.0, "Hf": 0.04, "Ta": 0.01, "Cs": 0.0}, "lowest_empty_state_shares": {"O": 0.4, "Si": 0.0, "Hf": 0.27, "Ta": 0.32, "Cs": 0.0}, "threshold_shift_V": -1.695, "largest_force_left_eV_per_angstrom": 1.448, "dopants": {"Cs": {"effective_coordination_number": 8.1, "oxygen_bond_angstrom": 3.176, "share_of_its_oxygens_on_Si": 0.61, "share_of_its_oxygens_on_Hf": 0.33}, "Ta": {"effective_coordination_number": 5.0, "oxygen_bond_angstrom": 1.941, "share_of_its_oxygens_on_Si": 0.19, "share_of_its_oxygens_on_Hf": 0.65}}, "Si_O_Si_bridges": 45, "oxygens_on_one_Si": 6, "O_O_bonds": 0}, "structure_from_the_learned_potentials": {"cell_angstrom": [10.5, 10.5, 30.0], "elements": "O O O Si O O O Si Si Si O O O O Si O O O O O O O O O O Si Si O O O Si Si O Si O O Si O O O Si Si Si O Si O O Si O O O O O O O O Si O Si O O Si Si O Si O Si Si O Si O O O Hf O O Hf O O Hf O O O Hf O O Hf Hf Hf O O Hf Hf O O O Hf Hf O O O O O O O Hf O Hf Hf Hf O O O O O O O Hf O O Hf O O Hf O Hf O O O Hf Hf O Hf O O O O O O O O Hf Hf O Ta O O Cs O O O O O O Ta Ta O O Ta O O O Cs O O Ta Ta O", "tags": "100111011010110110000010100110101110001000001010011100100010110000110111221221111112122221112211212222122111121212221111221121111111212112222121111111111111111111111111", "positions_angstrom": [[6.332, 0.961, 11.2], [8.244, 7.063, 5.188], [1.873, 1.411, 7.007], [0.939, 5.894, 13.883], [2.226, 6.312, 12.936], [2.238, 6.369, 10.257], [1.326, 9.439, 7.276], [6.76, 4.851, 10.779], [9.823, 2.64, 9.735], [7.905, 9.722, 8.483], [4.79, 2.497, 12.954], [9.821, 8.393, 6.466], [7.443, 5.712, 9.55], [0.164, 4.749, 12.971], [4.308, 3.884, 6.396], [10.416, 2.207, 13.764], [3.336, 3.369, 10.753], [9.495, 9.501, 8.813], [7.973, 9.884, 5.273], [5.726, 4.216, 5.673], [7.394, 2.097, 5.54], [3.8, 10.243, 7.501], [7.545, 1.796, 13.191], [7.485, 3.846, 7.59], [5.586, 3.995, 10.106], [7.238, 3.66, 5.977], [0.405, 1.994, 6.756], [8.674, 1.658, 10.423], [6.642, 6.017, 11.912], [1.698, 5.361, 7.743], [5.678, 7.24, 12.369], [2.68, 9.256, 8.124], [0.331, 2.799, 11.047], [3.032, 9.966, 10.975], [7.563, 3.652, 11.496], [7.784, 0.582, 7.602], [1.443, 4.853, 6.213], [3.001, 4.612, 5.702], [2.609, 8.293, 15.178], [8.394, 4.509, 5.198], [8.338, 4.94, 8.447], [3.43, 1.327, 7.397], [1.965, 6.646, 8.682], [0.536, 7.417, 8.739], [6.074, 9.886, 10.97], [4.382, 4.26, 8.0], [9.391, 4.166, 9.413], [0.031, 8.687, 7.869], [7.431, 8.528, 7.445], [2.222, 9.836, 9.58], [2.975, 0.868, 11.744], [6.348, 8.731, 12.118], [0.649, 3.451, 6.12], [0.347, 5.81, 5.409], [7.105, 9.469, 9.817], [4.195, 2.248, 6.309], [9.213, 5.822, 5.724], [9.158, 5.789, 7.351], [3.412, 2.436, 12.116], [9.852, 1.128, 5.876], [4.367, 6.996, 11.477], [0.59, 3.183, 12.649], [8.248, 0.815, 6.049], [3.086, 7.684, 8.064], [8.273, 8.459, 6.03], [10.147, 2.132, 8.152], [2.771, 7.076, 11.635], [4.257, 3.391, 9.406], [3.798, 1.894, 8.869], [7.544, 2.017, 11.588], [2.424, 8.681, 11.814], [4.557, 9.67, 10.533], [9.213, 0.994, 22.536], [5.29, 9.83, 23.237], [5.876, 2.678, 20.681], [4.016, 2.688, 24.434], [5.489, 6.151, 22.924], [5.456, 6.886, 20.703], [9.587, 7.87, 22.066], [3.488, 7.271, 20.358], [9.332, 7.8, 19.36], [10.497, 5.309, 20.857], [1.296, 0.577, 18.869], [2.909, 7.714, 24.181], [3.653, 5.183, 19.665], [1.121, 4.364, 22.741], [5.383, 2.618, 22.894], [7.843, 0.951, 24.072], [0.452, 6.36, 22.724], [1.414, 2.602, 16.435], [0.719, 2.52, 20.94], [6.769, 0.351, 20.393], [2.669, 4.367, 24.044], [3.47, 9.668, 24.629], [8.853, 3.664, 22.164], [7.436, 6.52, 22.074], [0.051, 2.562, 23.001], [10.167, 1.672, 19.448], [6.089, 8.099, 23.726], [6.938, 5.938, 24.422], [3.876, 4.271, 22.399], [6.404, 4.336, 22.517], [6.508, 3.36, 15.616], [8.803, 9.472, 24.035], [1.215, 8.309, 23.271], [0.704, 8.903, 15.387], [3.871, 2.984, 17.421], [5.234, 9.553, 18.099], [7.798, 3.76, 20.337], [8.064, 7.573, 23.596], [9.425, 1.263, 17.353], [9.212, 2.621, 24.554], [9.539, 3.365, 16.035], [1.538, 2.697, 24.606], [1.64, 6.122, 24.485], [1.193, 0.705, 23.066], [3.175, 2.592, 20.108], [7.412, 7.584, 20.398], [4.807, 10.368, 20.228], [2.225, 9.191, 20.535], [10.301, 9.801, 22.473], [3.943, 7.741, 22.523], [7.078, 9.234, 21.624], [1.963, 4.346, 20.649], [6.227, 0.008, 24.812], [4.701, 3.581, 19.151], [10.036, 10.215, 20.466], [7.034, 0.912, 15.691], [8.063, 5.71, 19.637], [2.954, 0.558, 20.139], [7.493, 2.181, 17.275], [0.346, 8.794, 17.218], [7.975, 4.264, 23.92], [1.228, 7.056, 19.236], [6.506, 0.89, 22.508], [2.196, 6.209, 21.532], [6.903, 9.113, 19.097], [6.737, 2.703, 24.402], [9.368, 5.997, 23.932], [3.893, 0.892, 22.558], [4.094, 5.979, 24.443], [0.592, 8.972, 19.18], [2.769, 1.087, 24.205], [9.914, 5.851, 17.217], [10.044, 6.004, 19.172], [4.342, 1.298, 15.265], [1.361, 5.199, 15.299], [9.415, 7.851, 11.502], [6.635, 3.704, 18.436], [5.454, 8.791, 16.274], [2.176, 3.036, 12.97], [1.57, 0.375, 15.687], [8.225, 1.691, 20.035], [0.107, 7.243, 14.219], [6.091, 1.989, 14.509], [3.087, 1.515, 16.598], [1.19, 4.458, 18.576], [3.592, 0.35, 17.983], [10.376, 1.438, 15.559], [5.323, 7.104, 13.914], [9.78, 10.292, 14.903], [4.014, 8.143, 18.629], [7.332, 6.065, 16.282], [4.275, 6.091, 16.431], [9.35, 3.58, 18.978], [0.484, 4.36, 16.774], [4.292, 7.558, 15.479], [6.324, 0.966, 18.295]]}, "structure_after_r2SCAN": {"cell_angstrom": [10.5, 10.5, 30.0], "elements": "O O O Si O O O Si Si Si O O O O Si O O O O O O O O O O Si Si O O O Si Si O Si O O Si O O O Si Si Si O Si O O Si O O O O O O O O Si O Si O O Si Si O Si O Si Si O Si O O O Hf O O Hf O O Hf O O O Hf O O Hf Hf Hf O O Hf Hf O O O Hf Hf O O O O O O O Hf O Hf Hf Hf O O O O O O O Hf O O Hf O O Hf O Hf O O O Hf Hf O Hf O O O O O O O O Hf Hf O Ta O O Cs O O O O O O Ta Ta O O Ta O O O Cs O O Ta Ta O", "tags": "100111011010110110000010100110101110001000001010011100100010110000110111221221111112122221112211212222122111121212221111221121111111212112222121111111111111111111111111", "positions_angstrom": [[6.275, 0.978, 10.98], [8.244, 7.063, 5.188], [1.873, 1.411, 7.007], [1.036, 5.701, 13.642], [2.383, 6.094, 12.799], [2.264, 6.33, 10.221], [1.326, 9.439, 7.276], [6.762, 4.888, 10.797], [9.842, 2.648, 9.685], [7.905, 9.722, 8.483], [4.816, 2.366, 12.865], [9.821, 8.393, 6.466], [7.462, 5.72, 9.556], [0.193, 4.665, 12.656], [4.308, 3.884, 6.396], [10.362, 2.051, 13.36], [3.348, 3.332, 10.754], [9.495, 9.501, 8.813], [7.973, 9.884, 5.273], [5.726, 4.216, 5.673], [7.394, 2.097, 5.54], [3.8, 10.243, 7.501], [7.574, 1.568, 13.004], [7.485, 3.846, 7.59], [5.563, 4.077, 10.105], [7.238, 3.66, 5.977], [0.405, 1.994, 6.756], [8.679, 1.688, 10.346], [6.681, 6.048, 11.94], [1.698, 5.361, 7.743], [5.643, 7.241, 12.418], [2.68, 9.256, 8.124], [0.488, 2.727, 10.842], [3.021, 9.902, 10.969], [7.52, 3.632, 11.48], [7.784, 0.582, 7.602], [1.443, 4.853, 6.213], [3.001, 4.612, 5.702], [2.843, 7.91, 15.147], [8.394, 4.509, 5.198], [8.338, 4.94, 8.447], [3.43, 1.327, 7.397], [1.965, 6.646, 8.682], [0.536, 7.417, 8.739], [6.032, 9.874, 10.918], [4.382, 4.26, 8.0], [9.398, 4.174, 9.4], [0.031, 8.687, 7.869], [7.431, 8.528, 7.445], [2.187, 9.794, 9.584], [2.944, 0.8, 11.731], [6.282, 8.761, 12.107], [0.649, 3.451, 6.12], [0.347, 5.81, 5.409], [7.106, 9.425, 9.807], [4.195, 2.248, 6.309], [9.213, 5.822, 5.724], [9.158, 5.789, 7.351], [3.417, 2.362, 12.085], [9.852, 1.128, 5.876], [4.434, 6.996, 11.371], [0.652, 3.101, 12.442], [8.248, 0.815, 6.049], [3.086, 7.684, 8.064], [8.273, 8.459, 6.03], [10.147, 2.132, 8.152], [2.855, 6.997, 11.584], [4.267, 3.393, 9.413], [3.798, 1.894, 8.869], [7.505, 1.989, 11.456], [2.449, 8.6, 11.826], [4.528, 9.639, 10.448], [9.385, 1.096, 21.891], [5.461, 9.932, 22.592], [6.054, 2.848, 20.057], [4.187, 2.79, 23.789], [5.66, 6.253, 22.279], [5.657, 7.086, 19.985], [9.77, 7.952, 21.399], [3.681, 7.393, 19.674], [9.606, 7.975, 18.777], [10.715, 5.401, 20.18], [1.621, 0.694, 18.184], [3.081, 7.815, 23.536], [3.842, 5.294, 19.039], [1.293, 4.466, 22.096], [5.554, 2.72, 22.249], [8.015, 1.053, 23.427], [0.623, 6.462, 22.079], [1.301, 2.381, 16.135], [0.92, 2.607, 20.3], [6.982, 0.441, 19.827], [2.841, 4.469, 23.398], [3.642, 9.77, 23.984], [9.047, 3.766, 21.52], [7.586, 6.621, 21.43], [0.222, 2.664, 22.356], [10.448, 1.691, 18.844], [6.26, 8.201, 23.081], [7.109, 6.04, 23.776], [4.047, 4.373, 21.753], [6.575, 4.438, 21.872], [6.58, 3.14, 15.332], [8.975, 9.574, 23.389], [1.386, 8.41, 22.626], [1.077, 8.747, 14.866], [3.839, 2.936, 16.788], [5.651, 9.7, 17.386], [7.962, 3.858, 19.744], [8.236, 7.674, 22.95], [9.595, 0.992, 16.896], [9.383, 2.723, 23.908], [9.419, 3.097, 15.544], [1.71, 2.799, 23.961], [1.811, 6.224, 23.84], [1.365, 0.807, 22.42], [3.448, 2.694, 19.456], [7.658, 7.691, 19.772], [5.052, 10.248, 19.808], [2.532, 9.24, 19.804], [10.472, 9.903, 21.827], [4.114, 7.843, 21.877], [7.438, 9.316, 21.019], [2.204, 4.41, 20.051], [6.398, 0.11, 24.167], [4.882, 3.747, 18.349], [10.347, 10.341, 19.834], [7.133, 0.671, 15.516], [8.384, 5.775, 19.085], [3.298, 0.632, 19.657], [7.797, 2.237, 16.905], [0.496, 8.824, 16.626], [8.147, 4.366, 23.274], [1.528, 7.172, 18.531], [6.678, 0.992, 21.862], [2.405, 6.33, 20.872], [7.209, 9.262, 18.487], [6.908, 2.805, 23.757], [9.539, 6.099, 23.286], [4.064, 0.994, 21.913], [4.266, 6.081, 23.798], [0.876, 9.113, 18.523], [2.94, 1.189, 23.56], [9.97, 5.813, 16.695], [10.321, 6.222, 18.546], [4.417, 0.902, 15.061], [1.32, 4.902, 14.999], [9.492, 7.979, 11.514], [6.889, 3.818, 17.888], [5.979, 8.502, 15.862], [2.194, 2.959, 12.944], [1.714, 0.271, 15.118], [8.437, 1.825, 19.344], [0.269, 7.1, 13.897], [6.141, 1.686, 14.345], [3.048, 1.327, 16.277], [1.356, 4.452, 18.063], [3.878, 0.283, 17.626], [10.392, 1.184, 15.11], [5.193, 7.052, 13.909], [9.974, 10.04, 14.335], [4.299, 8.082, 17.678], [7.727, 5.776, 14.986], [4.887, 5.607, 16.463], [9.54, 3.465, 18.044], [0.335, 4.107, 16.476], [4.49, 7.249, 15.87], [6.372, 1.14, 17.886]]}, "run_times": ["melt and quench of 2 cells with the learned potential PET-MAD, 64 runs (168 atoms): 2,110 to 6,771 s each on 4 vCPUs (AMD EPYC, Intel Xeon).", "r²SCAN relaxation, 128 runs (168 atoms): 144 to 1,174 s each on 16 vCPUs (AMD EPYC, Intel Xeon).", "HSE06 single point, 4 runs (168 atoms): 467 to 1,101 s each on 16 vCPUs (AMD EPYC)."]}